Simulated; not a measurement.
{"formula": "RbKIrF6", "space_group": "P312", "property": "magnetic ground state among collinear orders", "method": {"name": "r²SCAN", "program": "The DFT code, and the DFT code for spin–orbit coupling, in r²SCAN's locally collinear form", "known_error": "On insulators without a U in our tests, it told rightly whether a magnet has a net moment or is an antiferromagnet in 124 of 135, missed measured ordered moments by 0.4 μB on average, and gave an order to 9 of 22 that really have none. Its competing phases and elements may have used any of our builds. Put on one zero, their energies agreed within 0.13 meV per atom in nine of ten, but about one magnetic run in fifty ended in another state."}, "notes": ["The moments are spins alone, and a site's is that within a sphere whose radius is about 0.4 of its atom's shortest bond. That holds only a third to three quarters of a 4d or 5d ion's spin.", "The values with spin–orbit coupling rest on a further run, with no atom moved and the spins started along c. All the others leave it out.", "The magnetic orders were compared without spin–orbit coupling, which is strong on Ir, and can change which is lowest."], "caution": "Some of these results are doubtful; see the notes after them.", "structure": {"cell": {"a": 6.235, "c": 5.413}, "sites": [["Rb", "1a", 0, 0, 0], ["K", "1d", "1/3", "2/3", 0.5], ["Ir", "1f", "2/3", "1/3", 0.5], ["F", "6l", 0.4092, 0.0769, 0.7053]], "relaxed_in": "r²SCAN", "starting_structure": "a calculated one from the Alexandria database"}, "values": {"magnetic_order": "antiferromagnetic", "kind_of_order_is_decided_in_this_method": false, "net_moment_μB_per_formula_unit": 0.0, "site_moments_μB": {"Ir": [0.53, -0.53], "F": [0.04, -0.04]}, "with_spin_orbit": {"sizes_of_spin_moments_μB": {"Ir": 0.06}}, "without_it_on_the_same_k_points": {"sizes_of_spin_moments_μB": {"Ir": 0.53}}, "list_of_orders": [{"order": "the ground state's order (spins opposed in all of the Ir–Ir pairs at 5.41 Å and 2/3 at 6.23 Å)", "energy_meV_per_magnetic_atom": -0.4}, {"order": "spins opposed in all of the Ir–Ir pairs at 5.41 Å and none at 6.23 Å", "energy_meV_per_magnetic_atom": -0.4}, {"order": "spins opposed in none of the Ir–Ir pairs at 5.41 Å and 2/3 at 6.23 Å", "energy_meV_per_magnetic_atom": -0.1}, {"order": "parallel spins", "energy_meV_per_magnetic_atom": 0}]}, "ground_state": {"method": "r²SCAN", "program": "The DFT code, and the DFT code for spin–orbit coupling, in r²SCAN's locally collinear form", "energy_above_hull_meV_per_atom": 57}, "notes_on_the_results": {"notes": ["By their coarse meshes of k-points, the list's energies can be several meV off.", "The lowest orders that were compared lie within 1 meV per magnetic atom of each other, so in this method the crystal would order only below about 10 K, if at all, unless other pairs of spins couple more strongly.", "The magnetic order is undecided, since the lowest states are too close to rank with confidence. One of them has a net moment of 1.0 μB per formula unit, and the values are for another. Spins are opposed in all of the Ir–Ir pairs at 5.41 Å and in 2/3 at 6.23 Å. The spins form alternating (101) layers, 3.8 Å apart.", "This is the lowest state found from five collinear starts. The list's distances and energies, per Ir, are from rougher runs with fewer k-points, on the structure relaxed from parallel spins. With the full k-points, and relaxed only where that promised a gain, this state lies 0.4 meV per Ir below parallel spins. Relaxing this order promised next to no gain, so its structure is the one to which the parallel start relaxed. The gap depends on the order: in r²SCAN and on the same k-points, another state, with a net moment of 1.0 μB per formula unit, has a gap that is 0.08 eV narrower. The list leaves out the state without moments, which lies at +350.", "Without a U, the gap in r²SCAN of a compound with moments on an open d shell can be several times too narrow.", "The two runs' gaps are 0.87 eV with the coupling and 0.67 eV without it, and the gap that is given adds that change to the ground state's own.", "With spin–orbit coupling, Ir's spin density can point many ways within each atom, and r²SCAN has no unique form for that. The run with it takes the locally collinear form, which follows the spin's direction at each point. The gap and Ir's spin can depend strongly on that choice, and on the code. The projected form, which is the DFT code's default and takes only the spin along one axis, tends to give narrower gaps, and the multicollinear form wider ones. None is known to be the most accurate.", "The integral of the spin density's size, whatever its direction, is 1.08 μB per formula unit with the coupling and 1.08 without it."]}}